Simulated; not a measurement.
{"material": "amorphous Hf₇₄Ge₂₆ oxide", "nominal_atomic_percent": {"Ge": 8.67, "Hf": 24.67, "O": 66.67}, "how_its_cells_were_made": "The learned potential PET-MAD-S 1.6 cooled 6 melts of about 102 atoms (starting temperature 4100 to 4500 K) at 91 to 99 K/ps, with its pressure corrected to DFT's, to 45% of their starting temperature, and then to 300 K in a few ps. VASP, in r²SCAN+rVV10 without spin, then relaxed each glass's atoms and volume at 0 K. Springs kept the hot anions from pairing. So fast a quench leaves more disorder than a real glass has, and the composition may really crystallise or unmix.", "cell": "Number 5 of 6. One cell's values scatter about the glass's.", "atoms_in_the_cell": {"Ge": 9, "Hf": 25, "O": 68}, "structure": {"method": "A learned potential's quench, last relaxed in r²SCAN+rVV10 by our DFT code.", "cubic_cell_side_angstrom": 10.833, "positions_angstrom": {"Ge": [[6.13, 9.0, 7.07], [6.9, 10.74, 0.47], [5.6, 0.28, 3.47], [2.49, 10.47, 3.69], [4.71, 8.45, 2.94], [1.6, 2.74, 4.27], [9.35, 5.63, 9.91], [1.11, 3.02, 8.6], [6.46, 5.16, 5.74]], "Hf": [[0.7, 6.49, 7.4], [1.75, 7.22, 10.37], [3.69, 7.0, 5.3], [8.93, 1.25, 3.22], [3.3, 4.15, 6.94], [5.32, 2.46, 9.41], [3.6, 0.02, 0.26], [8.88, 1.25, 8.75], [0.26, 7.55, 3.54], [0.62, 9.69, 1.2], [9.27, 3.77, 6.12], [1.97, 5.33, 2.23], [4.24, 5.15, 10.61], [8.08, 8.48, 2.53], [8.94, 4.71, 2.93], [1.22, 9.93, 8.86], [3.49, 0.54, 7.01], [8.81, 8.76, 8.97], [5.46, 8.1, 10.47], [10.79, 0.83, 6.19], [6.63, 1.71, 6.37], [8.95, 7.25, 6.01], [0.29, 2.07, 0.86], [5.9, 5.36, 2.43], [7.99, 3.37, 0.23]], "O": [[7.21, 3.94, 1.98], [4.75, 5.37, 6.13], [6.38, 8.43, 8.72], [2.32, 2.19, 7.55], [2.9, 3.58, 5.0], [3.88, 1.88, 10.57], [2.24, 5.37, 0.23], [1.61, 0.97, 4.58], [7.88, 9.06, 6.81], [10.62, 8.97, 10.15], [2.47, 0.08, 1.98], [1.22, 3.15, 10.29], [9.78, 5.44, 7.12], [1.44, 3.2, 2.56], [9.14, 8.18, 4.25], [10.82, 5.55, 2.92], [10.47, 2.43, 7.87], [1.46, 4.53, 7.83], [10.0, 7.96, 7.61], [4.07, 4.11, 8.85], [2.27, 9.22, 10.67], [8.57, 4.2, 9.25], [8.35, 7.05, 9.77], [3.25, 10.71, 8.8], [5.74, 6.35, 0.58], [3.44, 8.92, 4.07], [2.54, 6.13, 6.58], [9.9, 8.5, 1.89], [7.01, 8.84, 0.79], [0.16, 6.14, 9.52], [4.07, 0.5, 4.39], [8.69, 1.64, 6.59], [0.26, 7.11, 5.49], [4.01, 4.79, 1.88], [7.67, 6.52, 2.6], [6.24, 4.51, 4.18], [1.62, 10.52, 6.79], [9.49, 2.82, 1.92], [9.52, 2.02, 10.43], [1.33, 7.4, 1.53], [2.32, 6.51, 3.79], [6.82, 1.66, 0.08], [7.18, 3.76, 6.56], [3.81, 6.99, 9.85], [8.83, 5.4, 4.88], [8.16, 10.49, 9.89], [6.14, 9.35, 3.55], [6.03, 3.99, 10.41], [1.05, 0.47, 10.58], [5.39, 10.27, 10.32], [9.78, 0.23, 4.67], [4.67, 8.32, 6.42], [1.06, 9.4, 3.42], [8.79, 3.05, 4.23], [7.88, 10.79, 2.05], [5.26, 0.39, 1.78], [5.04, 6.88, 3.63], [0.24, 2.85, 5.42], [7.02, 6.69, 6.29], [10.54, 0.5, 2.02], [1.68, 8.01, 8.42], [5.58, 10.72, 6.8], [4.74, 2.31, 7.04], [10.17, 10.66, 8.04], [4.26, 8.67, 1.31], [6.92, 1.66, 8.37], [6.85, 1.15, 4.32], [9.26, 5.04, 0.74]]}}, "density": {"method": "The volume that VASP's r²SCAN+rVV10 gave after the learned potential's quench.", "known_error": "It was 4% from the measured density (root mean square) in 45 oxide glasses and dense films.", "g_per_cm3": 8.1}, "thermal_conductivity": {"method": "Calculated by the harmonic theory of Allen and Feldman, in r²SCAN+rVV10 without spin, by our plane-wave PAW DFT code. That relaxed the cell's atoms again at its volume, to 0.003 eV/Å, and found its force constants by perturbation theory, at 500 eV and Γ. They were interpolated to 4×4×4 wavevectors, with the long-ranged forces of the Born charges. A mode's diffusivity sums its couplings to the others by the heat flux, and we gave that sum's delta function a Gaussian's standard deviation of 1.1 meV, which is four spacings of the lower half of the modes. The modes have Bose–Einstein statistics, and the structure is frozen at every temperature. Anharmonicity, the long free paths of sound waves, any electrons' heat and a film's interfaces are left out.", "known_error": "It usually reads low, and it failed its check on films. For about 55 bulk oxide glasses at room temperature, it gave a median 0.8 of the measured value, and 0.65 to 1.1 for eight in ten. About a quarter of those were measured as diffusivities, which we multiplied by our own heat capacities. For 19 oxide and nitride films the median was 0.8 too, but that range was 0.5 to 1.6, and it predicted the changes between one laboratory's films no better than assuming none. In–Zn and In–Ga–Zn oxides read 0.45 to 0.75, and no oxide of Hf or Zr could be checked. Other temperatures are nearly unchecked, and the cold values can be much lower still, as Si₃N₄'s was at 100 K.", "at_300_k_w_per_m_k": 0.784, "along_x_y_and_z_at_300_k_w_per_m_k": [0.845, 0.753, 0.754], "by_temperature_w_per_m_k": {"100 K": 0.389, "150 K": 0.535, "200 K": 0.644, "250 K": 0.725, "300 K": 0.784, "400 K": 0.861, "500 K": 0.904, "600 K": 0.931}}, "dielectric_response": {"method": "Perturbation theory in r²SCAN+rVV10 by our DFT code, on a shifted 2×2×2 mesh, with the ions' part from the harmonic modes at Γ. One soft mode can dominate that part in a cell.", "known_error": "These weren't themselves checked against measurements. In 356 oxide cells both constants were a median 2% above those of a method in VASP, whose static constant erred by about 25% against measured oxides. That one was 1.6 to 1.8 times too high for five of nine films with much La or Zr, and only 0.4 to 0.6 of the four highest measured constants, those of Nb₂O₅, SrTa₂O₆, LaLuO₃ and a bismuth borate.", "electronic_dielectric_constant": 4.05, "static_dielectric_constant": 16.2, "mean_born_charges_e": {"Ge": 3.67, "Hf": 4.94, "O": -2.3}}, "run_times": ["r²SCAN+rVV10 relaxation, perturbation theory with a field and Allen–Feldman sums in our DFT code (102 atoms): 834 s on 16 vCPUs (AMD EPYC)."]}